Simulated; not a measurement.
{"formula": "Pd2AgCd3", "space_group": "P4/mmm", "property": "orbital make-up of the electronic states", "method": {"name": "r²SCAN, with Löwdin's projections of the states", "program": "our DFT code", "known_error": "In our tests on 61 crystals, our DFT code and VASP agreed within 0.05 eV on a centre and 1 point on a share nine times in ten, but another choice of orbitals often changes a share by 10 to 60% of itself, and typically moves a centre by 0.1 eV, or by 0.3 for an early metal's d and 0.7 for a metal's p."}, "notes": ["Our DFT code projects the states on free atoms' orbitals, made orthogonal by Löwdin's method, and our own script averages over energy, so counts and shares are approximate.", "A shell's centre is the mean energy of the middle 80% of its filled states, over all its element's atoms, and its marks are the means around their 10% and 90% points. Its count includes its share of the bonds, so a formally empty shell has one too.", "In our tests against measurement (in arXiv:1505.05245 and arXiv:2007.11150), r²SCAN put the d states of Zn and Cd 1.6 to 3.2 eV too high.", "Energies are from the Fermi level, and states are counted down to −12 eV, or −17 for Cd 4d. A shell may have gaps between its marks, so its centre is a mean and needn't be a level. Weight in a distant band can pull a mark far out, and the centre too.", "Densities of states are of both spins, and are converged to about 5%, except beside narrow peaks and in dips. Those at the Fermi level are averaged over about 0.1 eV, so beside a steep edge they take in its tail."], "caution": "Some of these results are doubtful; see the notes after them.", "values": {"filled_shells": {"Pd 4d": {"electrons_per_atom": 9.6, "centre_eV": -2.87, "lower_mark_eV": -4.4, "upper_mark_eV": -1.8}, "Ag 4d": {"electrons_per_atom": 9.9, "centre_eV": -5.17, "lower_mark_eV": -6.0, "upper_mark_eV": -4.3}, "Cd 4d": {"electrons_per_atom": 10.0, "centre_eV": -9.25, "lower_mark_eV": -9.7, "upper_mark_eV": -8.7}}, "states_at_the_fermi_level_per_eV_per_atom": 0.32, "mean_states_per_eV_per_atom_in_ranges_from_the_fermi_level": {"−1.5 to 0 eV": 0.3, "−0.3 to 0 eV": 0.27, "0 to 0.3 eV": 0.34, "0 to 1.5 eV": 0.29}, "shares_at_the_fermi_level_percent": {"Pd 4d": 21, "Ag 4d": 2, "Cd 4d": 1, "the rest": 76}, "states_at_the_fermi_level_per_eV_per_atom_of_its_element": {"Pd 4d": 0.2, "Ag 4d": 0.034, "Cd 4d": 0.007}}, "structure": {"cell": {"a": 3.055, "c": 11.281}, "sites": [["Pd", "2g", 0, 0, 0.3392], ["Ag", "1a", 0, 0, 0], ["Cd", "1d", 0.5, 0.5, 0.5], ["Cd", "2h", 0.5, 0.5, 0.1788]], "relaxed_in": "r²SCAN", "starting_structure": "a calculated one from the Alexandria database"}, "ground_state": {"method": "r²SCAN", "program": "our DFT code", "energy_above_hull_meV_per_atom": 4, "magnetic_order": "none"}, "notes_on_the_results": {"notes": ["Within 1.5 eV of the Fermi level the density of states, per eV and atom and averaged over about 0.1 eV, is highest (0.40) at the lower end of that range. Within 1.5 eV of the Fermi level it is lowest (0.24) at the upper end of that range.", "The rest of the states lies in shells that aren't named, such as most elements' outer s, or in no orbital, as between the atoms. At the Fermi level it is so large that the named shells are a poor description. Most metals' empty p shells aren't projected on, so their neighbours' counts and shares take in part of that weight."]}, "run_times": {"this_property": ["Our DFT code, r²SCAN single point with density of states (6 atoms, 576 k-points, 2,646-point k-mesh for the density of states): 74 s on 4 vCPUs (Intel Xeon)."]}}